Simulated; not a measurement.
{"material": "amorphous SiO₂/largely crystalline HfO₂ with an oxide layer of Tm", "family": "dipole layers between amorphous silica and largely crystalline hafnia", "design": {"dopant": "Tm", "codopant": null, "share": 50}, "added_cations_1e14_per_cm2": {"Tm": 7.26}, "method": "Learned potentials made this structure. NEP89 quenched the two films, and PET-MAD relaxed them, and then, with every mass set to 25 u, melted the middle of the stack at 5000 K, held it at 3200 K for 4.5 ps, cooled it to 1400 K in 9 ps and then to 100 K, and relaxed it. r²SCAN in our DFT code at 500 eV (PAW, Γ point, dipole correction) then relaxed it for up to 12 steps, towards 0.12 eV/Å. Atoms tagged 0 stayed where the potentials put them, and those tagged 2 moved as one body. The undoped stacks' and crystalline oxides' values were calculated beforehand in our DFT code, with the same PAW files. A threshold shift is the vacuum step of a blank, which is the same stack with a layer of HfO₂, less this stack's. The learned potential is poor for open 4f shells, so it melted Lu in place of Tm, and only the DFT relaxation tells the two apart. There Tm is trivalent, with its 4f electrons held in the core, so their levels are left out of the gap.", "check_against_measurements": "This method missed its check: for six elements, differences between mean shifts were 0.32 V off, where 0.25 was allowed and predicting no change gives 0.44. That supports a large change's direction, and not its size. The other quantities are unchecked. No measured shift was compared for Tm.", "limits": "There is no silicon channel, gate metal or fixed charge, and the layer was put at the interface by hand. The potentials have no explicit long-range electrostatics. PET-MAD's energies favour large dipoles more than r²SCAN's do, so it probably exaggerates differences between layers. The slab's free faces can set its gap. The melt's height is fixed by an assumed volume for each oxide, which the added thickness mostly repeats.", "note": "This is one small glass. Its step scatters from glass to glass by 0.6 to 1.2 V, depending on the layer, so only the mean of many is a prediction. A state's shares are as our DFT code divides it among the atoms, and another division would give other shares.", "caution": "Some of these results are doubtful; see the notes after them.", "zero_of_the_shifts": "The blank only adds HfO₂ to HfO₂, which should shift nothing, yet its vacuum step lies 0.26 ± 0.05 V from that of the stack with no layer, for an unknown cause. So the zero of these shifts is unsure by about that much, and those from the blank were mostly more negative than the measured ones.", "threshold_shift_of_all_cells_V": {"mean": -0.266, "standard_error": 0.083, "cells": 126, "mean_from_the_stack_with_no_layer": -0.01}, "r2SCAN": {"vacuum_step_hafnia_less_silica_eV": -0.823, "slab_gap_eV": 4.444, "highest_filled_state_shares": {"O": 0.94, "Si": 0.0, "Hf": 0.04, "Tm": 0.02}, "lowest_empty_state_shares": {"O": 0.59, "Si": 0.04, "Hf": 0.26, "Tm": 0.11}, "threshold_shift_V": -0.145, "largest_force_left_eV_per_angstrom": 0.07, "dopants": {"Tm": {"effective_coordination_number": 4.62, "oxygen_bond_angstrom": 2.177, "share_of_its_oxygens_on_Si": 0.29, "share_of_its_oxygens_on_Hf": 0.71}}, "Si_O_Si_bridges": 43, "oxygens_on_one_Si": 10, "O_O_bonds": 0}, "structure_from_the_learned_potentials": {"cell_angstrom": [10.5, 10.5, 29.0], "elements": "O O O Si O O Si O O Si Si Si O O Si Si O Si O Si O Si Si Si O O Si O Si O O O Si Si O O Si O O Si O O Si O O O O O O O O O O Si O Si Si O O Si O O O O O O O O Si O O O O Hf Hf O O O O O O O O Hf Hf O O Hf O O O Hf O O O O Hf Hf O O O O Hf O Hf O O O Hf O Hf Hf O O O O O Hf Hf Hf O O O Hf Hf O O Hf O Hf O O O Hf O Hf O O O O Hf O Hf O O O O Tm O O Tm Tm O O Tm O O Tm O O Tm Tm Tm O", "tags": "01101111001111000100001000001101110101111011110100001100111001111000101021211221222121121211111111222211122221221211122112212211122222112112221111111111111111111111", "positions_angstrom": [[9.99, 1.163, 5.379], [4.547, 10.305, 15.748], [4.915, 8.294, 10.933], [6.334, 0.602, 7.169], [10.334, 8.197, 9.378], [5.736, 2.699, 12.03], [7.226, 2.573, 11.352], [9.446, 7.451, 14.467], [8.33, 4.993, 7.872], [7.31, 4.896, 9.136], [0.116, 1.619, 9.272], [4.274, 9.01, 9.657], [7.815, 8.967, 10.43], [0.963, 7.632, 12.044], [10.016, 8.405, 7.76], [2.273, 7.023, 6.989], [2.165, 5.665, 6.091], [7.708, 7.417, 10.945], [5.89, 4.426, 8.455], [10.462, 2.546, 6.168], [2.137, 4.033, 8.161], [7.879, 7.685, 5.946], [10.145, 2.873, 12.14], [8.198, 4.75, 6.255], [9.816, 9.944, 7.259], [5.176, 10.099, 6.617], [4.969, 8.501, 6.839], [7.59, 0.715, 6.151], [4.097, 10.03, 14.21], [7.163, 6.344, 9.847], [8.616, 7.689, 7.383], [3.441, 3.47, 13.038], [0.094, 1.254, 14.737], [0.148, 7.202, 10.672], [2.608, 6.528, 8.514], [7.554, 3.702, 10.217], [9.007, 10.452, 5.934], [0.221, 4.344, 12.636], [3.047, 4.837, 10.571], [7.91, 10.49, 9.849], [3.311, 1.394, 11.318], [3.49, 7.952, 6.395], [5.225, 7.787, 12.419], [9.179, 6.878, 11.353], [9.428, 0.539, 9.6], [4.307, 1.123, 13.691], [8.546, 9.016, 5.182], [8.521, 2.738, 12.324], [6.987, 0.029, 8.534], [0.841, 7.789, 7.038], [8.214, 6.169, 5.412], [1.482, 3.083, 5.808], [6.799, 7.335, 12.307], [4.192, 2.215, 12.415], [6.249, 7.796, 6.101], [5.566, 3.624, 7.056], [2.136, 5.217, 9.34], [5.143, 9.057, 13.435], [1.62, 1.003, 9.321], [2.477, 4.132, 6.576], [10.492, 2.224, 7.751], [7.23, 1.028, 10.876], [4.403, 0.15, 9.352], [2.701, 9.287, 10.152], [0.047, 2.646, 10.563], [5.664, 2.043, 7.369], [4.088, 3.887, 6.428], [4.992, 8.235, 8.428], [2.929, 0.443, 10.058], [6.736, 4.058, 6.008], [0.731, 5.796, 10.049], [9.41, 3.754, 5.825], [3.627, 0.371, 21.804], [9.241, 7.214, 19.819], [2.214, 5.627, 22.289], [1.3, 1.745, 15.709], [8.456, 7.076, 17.911], [8.835, 2.129, 23.768], [8.837, 9.125, 23.77], [9.159, 1.91, 15.387], [1.099, 0.378, 22.004], [6.35, 3.879, 22.004], [0.778, 9.128, 23.816], [8.119, 3.792, 15.909], [10.131, 0.377, 23.396], [4.978, 2.036, 20.178], [5.42, 7.069, 18.61], [2.216, 9.127, 22.289], [6.486, 2.366, 16.199], [8.836, 5.629, 23.771], [4.37, 6.515, 12.948], [6.226, 2.346, 18.679], [2.335, 2.236, 20.077], [0.677, 8.126, 16.257], [10.082, 2.113, 19.061], [10.239, 5.49, 19.641], [3.738, 7.556, 19.671], [9.192, 3.765, 19.743], [8.879, 7.372, 21.811], [3.585, 9.125, 23.762], [8.879, 0.373, 21.813], [0.777, 2.128, 23.817], [9.848, 5.514, 14.11], [2.627, 7.375, 18.042], [6.748, 5.68, 18.327], [6.351, 0.38, 22.003], [3.626, 3.875, 21.806], [1.098, 3.877, 22.001], [4.879, 7.377, 23.391], [2.411, 4.1, 17.91], [7.467, 9.128, 22.296], [2.214, 2.128, 22.288], [2.142, 0.386, 18.16], [6.025, 2.128, 23.817], [4.624, 9.448, 18.838], [7.756, 9.053, 20.175], [5.382, 4.275, 18.782], [4.878, 0.376, 23.389], [10.131, 3.877, 23.395], [3.552, 3.823, 19.611], [6.82, 5.374, 16.347], [1.1, 7.377, 22.003], [6.352, 7.379, 22.005], [8.766, 0.101, 19.502], [4.879, 3.877, 23.39], [6.026, 5.627, 23.818], [2.492, 9.133, 20.182], [0.922, 8.349, 14.147], [9.37, 9.982, 17.413], [7.466, 2.129, 22.295], [3.584, 2.126, 23.759], [3.586, 5.629, 23.76], [0.779, 5.626, 23.815], [10.131, 7.377, 23.395], [9.948, 4.681, 15.878], [3.626, 0.522, 19.578], [3.628, 7.373, 21.804], [7.694, 5.651, 20.149], [10.238, 8.942, 19.585], [8.876, 3.876, 21.813], [7.466, 5.628, 22.297], [6.025, 9.13, 23.817], [9.088, 8.216, 16.383], [7.202, 0.599, 18.238], [4.022, 4.345, 15.58], [2.955, 5.668, 20.172], [2.617, 9.406, 14.066], [5.399, 5.623, 14.762], [4.305, 1.856, 17.875], [7.734, 2.158, 20.188], [1.304, 2.254, 17.82], [7.736, 0.511, 16.232], [0.272, 1.804, 13.191], [7.982, 4.726, 14.156], [2.599, 5.844, 16.454], [4.372, 7.027, 15.864], [1.459, 6.261, 14.404], [5.27, 8.63, 16.954], [10.341, 10.124, 14.597], [7.238, 8.956, 16.007], [2.513, 5.272, 12.52], [4.286, 2.229, 15.817], [1.277, 9.046, 18.148], [7.961, 3.804, 18.097]]}, "structure_after_r2SCAN": {"cell_angstrom": [10.5, 10.5, 29.0], "elements": "O O O Si O O Si O O Si Si Si O O Si Si O Si O Si O Si Si Si O O Si O Si O O O Si Si O O Si O O Si O O Si O O O O O O O O O O Si O Si Si O O Si O O O O O O O O Si O O O O Hf Hf O O O O O O O O Hf Hf O O Hf O O O Hf O O O O Hf Hf O O O O Hf O Hf O O O Hf O Hf Hf O O O O O Hf Hf Hf O O O Hf Hf O O Hf O Hf O O O Hf O Hf O O O O Hf O Hf O O O O Tm O O Tm Tm O O Tm O O Tm O O Tm Tm Tm O", "tags": "01101111001111000100001000001101110101111011110100001100111001111000101021211221222121121211111111222211122221221211122112212211122222112112221111111111111111111111", "positions_angstrom": [[9.99, 1.163, 5.379], [4.675, 10.425, 15.588], [5.183, 8.562, 10.866], [6.334, 0.602, 7.169], [10.342, 8.218, 9.361], [5.832, 2.805, 11.927], [7.328, 2.58, 11.302], [9.616, 7.618, 14.208], [8.33, 4.993, 7.872], [7.31, 4.896, 9.136], [0.127, 1.603, 9.236], [4.354, 9.106, 9.62], [7.902, 8.956, 10.409], [1.057, 7.571, 11.89], [10.016, 8.405, 7.76], [2.273, 7.023, 6.989], [2.165, 5.665, 6.091], [7.772, 7.412, 10.923], [5.89, 4.426, 8.455], [10.462, 2.546, 6.168], [2.137, 4.033, 8.161], [7.879, 7.685, 5.946], [10.268, 2.933, 12.0], [8.198, 4.75, 6.255], [9.816, 9.944, 7.259], [5.176, 10.099, 6.617], [4.969, 8.501, 6.839], [7.59, 0.715, 6.151], [4.248, 10.117, 14.067], [7.173, 6.34, 9.855], [8.616, 7.689, 7.383], [3.522, 3.444, 12.966], [0.355, 1.353, 14.506], [0.176, 7.155, 10.58], [2.608, 6.528, 8.514], [7.649, 3.685, 10.153], [9.007, 10.452, 5.934], [0.335, 4.405, 12.453], [2.991, 4.856, 10.546], [7.931, 10.484, 9.842], [3.407, 1.504, 11.142], [3.49, 7.952, 6.395], [5.336, 7.918, 12.316], [9.232, 6.835, 11.328], [9.438, 0.546, 9.597], [4.492, 1.152, 13.476], [8.546, 9.016, 5.182], [8.65, 2.72, 12.247], [6.987, 0.029, 8.534], [0.841, 7.789, 7.038], [8.214, 6.169, 5.412], [1.482, 3.083, 5.808], [6.881, 7.34, 12.299], [4.298, 2.266, 12.26], [6.249, 7.796, 6.101], [5.566, 3.624, 7.056], [2.094, 5.213, 9.308], [5.336, 9.136, 13.373], [1.601, 0.926, 9.271], [2.477, 4.132, 6.576], [10.492, 2.224, 7.751], [7.253, 1.017, 10.88], [4.368, 0.204, 9.163], [2.825, 9.331, 10.24], [0.103, 2.714, 10.423], [5.664, 2.043, 7.369], [4.088, 3.887, 6.428], [4.992, 8.235, 8.428], [2.957, 0.479, 9.981], [6.736, 4.058, 6.008], [0.634, 5.754, 9.874], [9.41, 3.754, 5.825], [3.925, 0.463, 21.461], [9.557, 7.289, 19.492], [2.513, 5.72, 21.946], [1.607, 1.824, 15.418], [8.713, 7.18, 17.623], [9.134, 2.222, 23.425], [9.136, 9.217, 23.426], [9.46, 2.059, 15.148], [1.398, 0.471, 21.66], [6.649, 3.972, 21.661], [1.076, 9.221, 23.472], [8.326, 3.903, 15.611], [10.43, 0.47, 23.052], [5.275, 2.131, 19.863], [5.701, 7.168, 18.31], [2.514, 9.22, 21.946], [6.714, 2.481, 15.828], [9.135, 5.722, 23.428], [4.444, 6.643, 12.72], [6.498, 2.456, 18.352], [2.619, 2.352, 19.729], [0.893, 8.236, 15.989], [10.35, 2.217, 18.731], [10.538, 5.565, 19.267], [4.03, 7.668, 19.356], [9.461, 3.863, 19.407], [9.177, 7.465, 21.468], [3.884, 9.218, 23.419], [9.178, 0.466, 21.469], [1.075, 2.221, 23.473], [9.95, 5.682, 13.795], [2.981, 7.539, 17.681], [7.032, 5.796, 18.04], [6.65, 0.473, 21.66], [3.924, 3.967, 21.462], [1.396, 3.97, 21.658], [5.177, 7.47, 23.047], [2.748, 4.202, 17.533], [7.765, 9.221, 21.953], [2.512, 2.221, 21.945], [2.451, 0.495, 17.84], [6.323, 2.22, 23.474], [4.949, 9.556, 18.609], [8.027, 9.158, 19.829], [5.675, 4.39, 18.483], [5.177, 0.469, 23.046], [10.43, 3.97, 23.052], [3.849, 3.931, 19.271], [7.103, 5.514, 16.078], [1.399, 7.47, 21.659], [6.65, 7.472, 21.662], [9.006, 0.203, 19.144], [5.177, 3.97, 23.046], [6.324, 5.72, 23.474], [2.76, 9.226, 19.841], [1.097, 8.441, 13.935], [9.614, 10.126, 17.108], [7.764, 2.221, 21.952], [3.882, 2.218, 23.416], [3.884, 5.722, 23.417], [1.077, 5.719, 23.472], [10.429, 7.469, 23.051], [10.094, 4.834, 15.534], [3.928, 0.628, 19.26], [3.926, 7.466, 21.461], [8.009, 5.724, 19.828], [10.511, 9.016, 19.252], [9.174, 3.969, 21.469], [7.764, 5.721, 21.954], [6.324, 9.222, 23.473], [9.31, 8.346, 16.129], [7.436, 0.708, 17.877], [4.36, 4.543, 15.201], [3.226, 5.772, 19.823], [2.786, 9.502, 13.822], [5.809, 5.793, 14.405], [4.562, 2.018, 17.57], [8.012, 2.249, 19.844], [1.603, 2.359, 17.547], [7.987, 0.631, 15.867], [0.507, 1.859, 12.951], [8.089, 4.887, 13.849], [2.964, 5.98, 16.141], [4.72, 7.17, 15.545], [1.638, 6.357, 14.227], [5.535, 8.748, 16.691], [10.532, 10.24, 14.368], [7.477, 9.07, 15.714], [2.67, 5.303, 12.525], [4.482, 2.42, 15.504], [1.571, 9.164, 17.841], [8.223, 3.893, 17.759]]}, "notes_on_the_results": {"known_limit": "Where our DFT code holds a lanthanide's 4f shell in the core, it uses pslibrary's PAW files with an added f projector. That projector was set by agreement with VASP, so a repeat in VASP isn't wholly independent. "}, "run_times": ["melt and quench of 2 cells with the learned potential PET-MAD, 64 runs (164 atoms): 2,026 to 4,630 s each on 4 vCPUs (AMD EPYC, Intel Xeon).", "r²SCAN relaxation in our DFT code, 127 runs (164 atoms): 117 to 1,345 s each on 16 vCPUs (AMD EPYC, Intel Xeon).", "HSE06 single point in our DFT code, 4 runs (164 atoms): 503 to 930 s each on 16 vCPUs (AMD EPYC, Intel Xeon)."]}